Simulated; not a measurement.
{"formula": "Ta2S3", "space_group": "P6_322", "property": "band gap and magnetic moments under pressure", "method": {"name": "r²SCAN, from cells of slightly less and more volume with the shape and atoms relaxed, at 0 K", "program": "dft", "known_error": "In our tests of r²SCAN on nine mostly stiff crystals without moments, the gap's dE/d ln V was on average 1.0 eV from the measured one and its dE/dP 7 meV per GPa, though a soft crystal's error per GPa can be many times that, and those tests say nothing of a magnet's slopes."}, "notes": ["The remaining notes are on the crystal's structure and ground state.", "The magnetic orders were compared without spin–orbit coupling, which is strong on Ta, and can change which is lowest.", "r²SCAN can choose the wrong magnetic order, or give one to a crystal that really has none."], "caution": "Some of these results are doubtful; see the notes after them.", "structure": {"cell": {"a": 5.763, "c": 12.631}, "sites": [["Ta", "2a", 0, 0, 0], ["Ta", "2c", "1/3", "2/3", 0.25], ["Ta", "4f", "1/3", "2/3", 0.5024], ["S", "12i", -0.0014, 0.3316, 0.8754]], "relaxed_in": "r²SCAN", "starting_structure": "a guess, made by putting other elements into another crystal's structure, and relaxing or resizing it with learned potentials"}, "values": {"gap_slope_with_pressure_meV_per_GPa": -3.4, "gap_slope_with_log_volume_eV": 0.4, "least_direct_gap_slope_with_log_volume_eV": 3.2, "log_moment_slope_with_log_volume": 0.75, "hydrostatic_bulk_modulus_GPa": 116}, "ground_state": {"method": "r²SCAN", "program": "dft", "energy_above_hull_meV_per_atom": 0, "band_gap_eV": 0.23, "band_gap_with_spin_orbit_eV": 0.06, "magnetic_order": "antiferromagnetic"}, "notes_on_the_results": {"notes": ["With 1% less and more volume (steps of 0.01 in ln V), and the shape and atoms relaxed, in the same magnetic order, the pressure changes by +1.18 and −1.15 GPa, which is a bulk modulus of 116 GPa. Each 1% of volume changes a by 0.32% and c by 0.36%.", "The r²SCAN gap changes by −4 meV when squeezed and by +4 meV when stretched, so dE/d ln V is 0.40 eV and dE/dP is −3.4 meV per GPa.", "The least direct gap changes by −33 meV when squeezed and by +31 meV when stretched, so its dE/d ln V is 3.20 eV and its dE/dP is −27.6 meV per GPa.", "The integral of the spin density's size, which is 0.21 μB per atom, changes by −0.76% when squeezed and by +0.74% when stretched, so d ln m/d ln V is 0.75.", "A slope of under 1 eV in the volume is within the method's error, so even its sign is unsure.", "Spin–orbit coupling more than halves the gap in r²SCAN, so these values, which leave it out, may be far off.", "The remaining notes are on the crystal's structure and ground state.", "Calculated moments can open a gap as narrow as this crystal's in one that is really a metal, as r²SCAN's do in TaSe₂, though a real gap may also be wider."]}, "run_times": {"this_property": ["r²SCAN relaxation in a fixed cell, 5 runs (20 atoms, 147 k-points, spin-polarised): from 17 s (1 step) to 97 s (4 steps) on 16 vCPUs, summing to 3.4 min.", "r²SCAN single point with band energies, 2 runs (20 atoms, 147 k-points, spin-polarised): 38 s (bands at 69 k-points) and 53 s (bands at 70 k-points) on 16 vCPUs (AMD EPYC).", "Together these used 79 vCPU-minutes."]}}